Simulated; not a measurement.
{"material": "amorphous B₆₈H₃₂ at 1.469 g/cm³", "nominal_atomic_percent": {"B": 68.0, "H": 32.0}, "how_its_cells_were_made": "Learned potentials (NEPs) cooled 6 melts of about 128 atoms (starting temperature 2000 to 2300 K) at 4.3 to 18 K/ps, at the stated density. Of several coolings of each, the amorphous one of lowest energy was annealed by the learned potential PET-MAD. The amorphous ones were 6 from NEP89. VASP, in r²SCAN+rVV10 without spin, then relaxed each glass's atoms at 0 K. Springs hindered gas molecules from forming while it was hot. The density is an input. So fast a quench leaves far more dangling bonds than a real film has, and the composition may really crystallise or unmix.", "cell": "Number 3 of 5. One cell's values scatter about the glass's.", "atoms_in_the_cell": {"B": 87, "H": 41}, "structure": {"method": "A learned potential's quench, last relaxed in r²SCAN+rVV10 by our DFT code.", "cubic_cell_side_angstrom": 10.353, "positions_angstrom": {"B": [[5.82, 8.6, 9.93], [9.54, 7.93, 6.65], [4.44, 7.45, 9.52], [2.01, 1.17, 6.43], [8.59, 4.11, 9.94], [10.29, 9.45, 6.17], [6.38, 4.43, 3.23], [0.54, 2.95, 8.46], [9.57, 7.28, 8.31], [0.48, 1.99, 7.06], [9.27, 0.3, 5.04], [4.75, 10.1, 10.06], [5.7, 5.13, 0.47], [6.57, 2.55, 9.34], [7.79, 6.81, 8.72], [10.34, 0.96, 3.74], [1.39, 3.11, 0.88], [9.62, 0.52, 6.88], [5.97, 7.32, 2.69], [9.41, 2.64, 9.39], [0.69, 4.72, 1.16], [6.73, 1.57, 8.02], [7.74, 5.16, 5.99], [7.25, 4.26, 8.75], [0.53, 2.57, 4.23], [8.91, 1.86, 6.19], [5.48, 9.3, 6.79], [7.07, 4.72, 1.62], [1.97, 2.99, 9.58], [5.68, 0.97, 9.29], [4.56, 7.84, 6.53], [9.86, 3.31, 0.78], [4.22, 4.58, 1.12], [7.3, 9.09, 0.45], [6.21, 7.73, 6.11], [3.9, 7.09, 7.94], [7.68, 7.5, 1.79], [2.03, 4.48, 0.07], [0.04, 6.34, 6.82], [5.56, 0.9, 0.71], [8.03, 8.02, 7.6], [5.74, 9.69, 8.53], [0.51, 2.16, 10.11], [5.51, 5.55, 2.16], [8.38, 5.91, 1.53], [8.0, 0.75, 7.36], [1.66, 1.02, 4.6], [7.13, 0.24, 1.33], [9.47, 4.68, 6.38], [9.23, 2.08, 4.48], [4.97, 8.6, 2.3], [10.11, 3.15, 5.72], [7.6, 7.96, 3.4], [6.53, 7.14, 4.49], [0.86, 0.16, 7.33], [7.29, 8.97, 9.04], [6.67, 6.37, 1.09], [8.88, 6.43, 5.93], [1.62, 9.92, 5.85], [1.61, 4.49, 8.69], [8.19, 5.14, 3.17], [7.14, 9.56, 7.37], [5.36, 6.3, 7.04], [9.13, 4.03, 8.33], [5.67, 9.53, 1.1], [9.53, 5.23, 0.53], [6.97, 5.36, 4.53], [8.0, 3.77, 7.03], [4.88, 5.92, 8.79], [8.24, 0.04, 10.2], [1.46, 2.6, 5.67], [0.75, 5.67, 9.93], [8.18, 6.6, 4.37], [6.07, 6.71, 9.82], [9.22, 5.6, 9.24], [4.2, 8.77, 7.98], [8.92, 6.86, 2.86], [8.2, 1.46, 9.08], [7.21, 6.54, 7.03], [7.14, 1.42, 0.11], [6.42, 3.21, 7.58], [6.52, 5.73, 8.38], [7.22, 2.17, 6.48], [6.9, 3.8, 0.12], [0.12, 5.2, 8.14], [0.51, 9.88, 4.51], [5.43, 5.88, 3.83]], "H": [[2.77, 6.76, 7.82], [2.45, 4.79, 7.92], [8.22, 10.17, 4.83], [10.07, 7.13, 2.79], [10.18, 0.78, 2.57], [0.55, 0.99, 10.29], [3.23, 9.44, 8.08], [1.15, 6.78, 9.99], [3.66, 7.48, 0.08], [4.97, 1.72, 1.33], [7.79, 9.1, 3.59], [6.58, 2.04, 5.49], [1.05, 6.5, 6.21], [4.33, 4.88, 8.94], [5.06, 5.4, 6.34], [6.07, 3.29, 3.4], [3.9, 8.81, 2.79], [2.28, 3.46, 5.78], [0.9, 5.22, 2.22], [0.77, 3.38, 3.4], [0.62, 8.98, 3.74], [3.57, 10.05, 10.05], [3.16, 5.14, 0.5], [8.3, 2.43, 3.85], [9.02, 4.33, 3.35], [3.85, 7.79, 5.59], [4.35, 5.82, 4.31], [8.23, 8.32, 0.92], [1.93, 2.56, 1.78], [2.62, 1.0, 3.89], [9.39, 10.21, 0.07], [2.96, 2.38, 9.28], [3.99, 3.55, 1.64], [5.1, 10.21, 6.1], [7.52, 0.44, 2.42], [9.26, 2.85, 1.69], [2.48, 9.12, 5.86], [1.13, 10.17, 8.43], [3.09, 1.31, 6.92], [10.13, 7.95, 9.12], [5.33, 3.55, 7.29]]}}, "density": {"method": "It's an input.", "g_per_cm3": 1.47}, "pressure": {"method": "The static pressure at that density, in r²SCAN+rVV10 by our DFT code.", "known_error": "It was within 1.5 GPa of VASP's in 19 films. It depends on the quench, and isn't a prediction of a deposited film's stress.", "gpa": 0.2}, "thermal_conductivity": {"method": "Calculated by the harmonic theory of Allen and Feldman, in r²SCAN+rVV10 without spin, by our plane-wave PAW DFT code. That relaxed the cell's atoms again at its volume, to 0.003 eV/Å, and found its force constants by perturbation theory, at 500 eV and the k-point (¼, ¼, ¼). They were interpolated to 4×4×4 wavevectors. The long-ranged forces of the Born charges are left out in this cell, and the levels there are smeared by 0.05 eV. A mode's diffusivity sums its couplings to the others by the heat flux, and we gave that sum's delta function a Gaussian's standard deviation of 1.9 meV, which is four spacings of the lower half of the modes. The modes have Bose–Einstein statistics, and the structure is frozen at every temperature. Anharmonicity, the long free paths of sound waves, any electrons' heat and a film's interfaces are left out.", "known_error": "It failed its check, and can read far too low. For 17 films of silicon nitride, silicon and carbon at room temperature, it gave a median 0.7 of the measured value, and 0.4 to 1.0 for eight in ten. It told them apart no better than one constant does. Hydrogenated silicon came out at a third of the measured value, and a bulk diamond-like carbon at under a tenth. Three carbon films read 0.8 to 1.5 at room temperature, and 0.4 to 0.9 at 100 K.", "cautions": ["Some of these results are doubtful; see the notes after them."], "at_300_k_w_per_m_k": 0.48, "along_x_y_and_z_at_300_k_w_per_m_k": [0.234, 0.616, 0.59], "by_temperature_w_per_m_k": {"100 K": 0.191, "150 K": 0.277, "200 K": 0.355, "250 K": 0.423, "300 K": 0.48, "400 K": 0.562, "500 K": 0.614, "600 K": 0.648}, "notes_on_the_results": {"cautions": ["In this cell, halving or doubling the Gaussian changes the value at 100 K by 24%.", "Its response to a field was very uneven, or off by over 10% by the program's estimate, so it was run again without the field."]}}, "notes_on_the_results": {"remarks": ["At this density 1 of the 6 melts ended with a large hole, or with no network that runs through the cell in all three directions, and is left out."]}, "run_times": ["r²SCAN+rVV10 relaxation, perturbation theory with a field and Allen–Feldman sums in our DFT code (128 atoms): 656 s on 16 vCPUs (AMD EPYC).", "r²SCAN+rVV10 relaxation, perturbation theory and Allen–Feldman sums in our DFT code (128 atoms): 295 s on 16 vCPUs (AMD EPYC)."]}